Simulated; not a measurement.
{"subject": "Segregation of Ti in place of Cu to the coincidence interface of Al-terminated θ-CuAl2(001) with two sheets of graphene", "series": ["Guests in place of Cu at the coincidence interface of Al-terminated θ-CuAl2(001) with two sheets of graphene, in which the guest changes", "Ti in place of Cu at the interfaces of CuAl2 (θ phase), in which the other material or the faces that meet changes"], "method": "Plane-wave PAW r²SCAN+rVV10, at a cutoff of 450 eV, with no spin–orbit coupling, zero-point energy or entropy. The periodic cell has 170 sites and one guest for every 1.08 nm² of the interface, 8.5 Å from its images. Its size is fixed, and its second interface, whose atoms are held, is 13.3 Å away across the CuAl2. The learned potential PET-MAD proposed forms at the interface from 32 starts. r²SCAN+rVV10 relaxed 6 of those forms, mostly the likeliest to be lowest. The perfect crystal, in a cell of 96 sites, was searched likewise. Throughout, the perfect crystal included, the guest replaces one Cu atom. It may prefer another sort of site, which isn't compared here. A guest beside a vacancy wasn't tried, and a large one may lie lower there. Nor was it tried on the sites of the C or inside that, where it may lie lower. Relaxations ran to 0.015 eV/Å, looser than the program's default, on 5 k-points with a Gaussian smearing of 0.25 eV. Each energy is a single point on 27 k-points, at a smearing of 0.15 eV, with a search for lower electronic states, extrapolated to no smearing. In those the program solves a few k-points and interpolates to the rest, which isn't its default, and the search's trials take a coarser mesh. The other cells' meshes are about as dense. The other methods are such single points on r²SCAN+rVV10's lowest structures, scaled to their own volume of CuAl2: rev-vdW-DF2 (390 eV, lengths × 1.0121) and RPBE+D4 (390 eV, lengths × 0.9952). Neighbours are an element's atoms up to 1.25 times as far as its nearest. A segregation energy is a form's energy less that of the guest's lowest form in the perfect crystal, so a negative one means that the interface binds it. Whether the guest would dissolve or precipitate isn't tested.", "known_errors": "In our tests on 6 cases at interfaces, twice the area moved the lowest segregation energy by 0.04 eV on average (8% of the mean size, and at most 0.11 eV), and the change in the work of separation by 0.07 eV on average (8% of the mean size, and at most 0.18 eV). Harder searches on other potentials found a form over 0.05 eV lower, in the bulk or at the interface, in none of 20 random cases, and on the faces in 4 of 20. None of those tests had a compound wire or SiO2. ", "lab_check": "Too few measurements could be compared to pass or fail our segregation energies at interfaces. Against the only one, a loosely measured enthalpy at Al's interface with Al₂O₃, r²SCAN bound the guest too weakly, by 57% of the measured size.", "clean_interface": {"method": "r²SCAN+rVV10", "surface_cells_of_wire_and_partner": [3, 20], "angle_between_their_shortest_lattice_vectors_deg": 15.0, "wire_strain_percent": 0, "partner_principal_strains_percent": [3.5, -0.4], "wire_thickness_A": 13.3, "partner_thickness_A": 6.5, "wire_atoms_in_a_full_layer": 18, "wire_atoms_added_at_the_interface": 0, "wires_outer_layers": [{"atoms": 12, "spacing_from_the_partners_first_layer_A": 3.49}, {"atoms": 6, "spacing_from_the_partners_first_layer_A": 4.45}], "pairs_across_the_interface": {"Al-C": {"shortest_A": 3.5}, "Cu-C": {"shortest_A": 4.48}}, "work_of_separation_J_m2": 0.35, "work_of_parting_one_layer_within_the_wire_J_m2": 2.4, "found_by": "learned potentials' searches over translations and the number of the wire's formula units, with the lowest forms relaxed in r²SCAN+rVV10. The orientation and termination were chosen, and the interface was kept sharp."}, "doubts": ["Some of these results are doubtful; see the notes after them."], "in_the_perfect_crystal": [{"form": "in place of Cu", "r²SCAN+rVV10": {"site_without_the_guest": {"neighbours": "2 Cu at a mean 2.39 Å and 8 Al at a mean 2.55 Å", "Voronoi_volume_A3": 12.0}, "guest_to_neighbours_A": {"Cu": [2.41, 2.42], "Al": [2.64, 2.64, 2.65, 2.65, 2.65, 2.65, 2.65, 2.65]}, "guest_Voronoi_volume_A3": 13.3, "largest_move_of_the_host_A": 0.11, "guest_Bader_charge_e": 0.62}}], "at_the_interface": [{"form": "in place of Cu, 2.5 Å from the plane", "such_places_per_nm2": 1.86, "r²SCAN+rVV10": {"site_without_the_guest": {"neighbours": "1 Cu at a mean 2.45 Å and 8 Al at a mean 2.53 Å", "Voronoi_volume_A3": 13.4}, "guest_off_that_site_A": 0.72, "guest_to_neighbours_A": {"Al": [2.61, 2.64, 2.69, 2.7, 2.77, 2.78, 2.85, 2.91, 3.1], "Cu": [2.68]}, "guest_Voronoi_volume_A3": 17.6, "largest_move_of_the_host_A": 1.0, "guest_Bader_charge_e": 0.87, "segregation_energy_eV": -0.32}}, {"form": "in place of Cu, 2.7 Å from the plane", "such_places_per_nm2": 1.86, "r²SCAN+rVV10": {"site_without_the_guest": {"neighbours": "1 Cu at a mean 2.45 Å and 8 Al at a mean 2.53 Å", "Voronoi_volume_A3": 13.4}, "guest_off_that_site_A": 0.59, "guest_to_neighbours_A": {"Al": [2.61, 2.61, 2.62, 2.66, 2.74, 2.75, 2.77, 2.89, 3.05], "Cu": [2.66]}, "guest_Voronoi_volume_A3": 16.6, "largest_move_of_the_host_A": 0.87, "guest_Bader_charge_e": 0.8, "segregation_energy_eV": -0.28}}, {"form": "in place of Cu, 2.7 Å from the plane", "such_places_per_nm2": 1.86, "r²SCAN+rVV10": {"site_without_the_guest": {"neighbours": "1 Cu at a mean 2.47 Å and 8 Al at a mean 2.54 Å", "Voronoi_volume_A3": 13.6}, "guest_off_that_site_A": 0.58, "guest_to_neighbours_A": {"Al": [2.61, 2.62, 2.64, 2.67, 2.74, 2.76, 2.77, 2.9, 3.05], "Cu": [2.68]}, "guest_Voronoi_volume_A3": 16.8, "largest_move_of_the_host_A": 0.91, "guest_Bader_charge_e": 0.8, "segregation_energy_eV": -0.28}}], "lowest_form": {"segregation_energy_eV": {"r²SCAN+rVV10": -0.32, "rev-vdW-DF2": -0.07, "RPBE+D4": -0.65}, "agreement": "The methods agree on the sign. In r²SCAN+rVV10, rev-vdW-DF2 and RPBE+D4 the interface binds the guest. They span 0.58 eV, or 89% of the largest."}, "cohesion": {"method": "The cell is parted between its two materials by 13 Å of vacuum, with a dipole correction, and relaxed. The change in the work of separation is the guest's energy on the faces less that in its lowest form at the interface (Rice and Wang's measure), so a positive one strengthens it and a negative one embrittles it. This is ideal brittle parting, with no plasticity, and it matters only as far as the guest gathers there. r²SCAN+rVV10 relaxed 3 of the potential's forms on the faces. The two materials stay joined at the cell's second interface.", "lab_check": "This sort missed its lab check, of the sign of a guest's effect on adhesion. With the guest in the lowest form that counted on either face, r²SCAN (in some cases r²SCAN+rVV10) had the right sign in 12 of 13 cases where it lowers a measured adhesion, and in 6 of 11 where it raises one (3 of 11 before we found values on oxides' faces unsound, and stopped counting them). With the guest kept on the wire's face those were 9 of 13 and 9 of 11. Most of the measurements are loose, and a bare face can be far more reactive than a real one.", "doubts": ["Some of these results are doubtful; see the notes after them."], "with_the_guest_on_the_face_of_the_wire": {"form": "in place of Cu, 0.7 Å beneath the outermost plane of the face of CuAl2, though open to the vacuum", "r²SCAN+rVV10": {"site_without_the_guest": {"neighbours": "1 Cu at a mean 2.45 Å and 8 Al at a mean 2.53 Å", "Voronoi_volume_A3": 13.5}, "guest_off_that_site_A": 0.73, "guest_to_neighbours_A": {"Al": [2.61, 2.65, 2.69, 2.71, 2.77, 2.78, 2.84, 2.91, 3.1], "Cu": [2.7]}, "largest_move_of_the_host_A": 0.98, "guest_Bader_charge_e": 0.87, "change_in_work_function_eV": 0.04, "segregation_energy_eV": -0.45}, "change_in_work_of_separation_eV_per_guest": {"r²SCAN+rVV10": -0.13, "rev-vdW-DF2": -0.1, "RPBE+D4": -0.05}, "at_this_coverage": {"r²SCAN+rVV10": {"J_m2": -0.02, "percent_of_the_clean_work": -5.5}}, "agreement": "In r²SCAN+rVV10 and rev-vdW-DF2 it lowers the work of this parting, which may not be the easiest. In RPBE+D4 the value is within 0.05 eV of zero. They span 0.08 eV, or 62% of the largest."}, "with_the_guest_on_the_face_of_the_other_material": "No form there counted, so there's no value, though that parting may be the easier one.", "notes_on_the_results": {"doubts": ["A form that counts on the faces moves three or more of the host's atoms by over 0.6 Å in this narrow cell, so its energy may depend on the coverage. ", "In RPBE+D4, on the faces, the program questioned a state or an energy (dispersion_reference_change)."]}}, "structure": {"about": "The lowest form at the interface, relaxed in r²SCAN+rVV10, in Å, from the guest outwards. The interface is normal to z.", "cell": [[5.99, 5.99, 0.0], [-11.981, 5.99, 0.0], [-0.42, -0.42, 19.72]], "atoms": "Ti 0.00 0.00 0.00; Al 1.73 0.60 -1.86; Al 1.33 -2.00 1.10; Cu -0.46 -0.29 -2.63; Al -2.47 0.68 0.84; Al -0.01 2.58 0.81; Al -1.59 1.71 -1.50; Al -1.40 -2.28 0.75; Al 0.41 -2.39 -1.49; Al 2.85 0.16 0.56; Al -2.44 -1.22 -1.47; Cu 2.35 2.52 -0.14; Al 0.44 3.53 -1.67; Al 3.38 -1.51 -1.58; Cu 2.41 -3.59 -0.31; C -0.05 0.74 4.28; C 0.36 -0.65 4.29; Al 0.42 1.73 -3.98; Al 1.51 -1.36 -3.94; Al -4.27 -1.20 0.67; Al 0.28 -4.45 0.71; Cu -3.73 2.59 -0.23; Cu 2.54 2.74 -2.67; Al -2.20 3.89 1.12; C -0.65 -1.65 4.29; C -1.44 1.15 4.29; Al -2.55 0.60 -3.89; C 0.96 1.75 4.27; C 1.75 -1.05 4.28; Al -1.47 -2.35 -3.87; Al -4.53 0.52 -1.52; C -2.04 -1.25 4.28; C -2.44 0.14 4.29; Al 4.46 1.67 -1.40; Cu 2.39 -3.43 -2.74; C 2.35 1.34 4.26; C 2.75 -0.05 4.27; Cu -0.52 -0.36 -5.05; Al 4.38 -2.58 0.78; Cu -3.60 2.58 -2.68; Cu 5.20 -0.45 -0.18; Al 3.44 0.62 -3.94; C -0.24 -3.05 4.29; C -1.84 2.54 4.30; C 0.55 3.14 4.28; C 2.15 -2.45 4.27; Al -1.56 3.55 -3.89; Al -2.62 4.57 -1.52; C 1.15 -3.45 4.28; C -0.84 3.54 4.30; C -3.04 -2.25 4.27; C -3.84 0.55 4.29; Al 0.37 -4.34 -3.90; C 3.35 2.34 4.27; C 4.15 -0.45 4.26; Al -5.74 1.55 0.73; Cu 5.40 -0.40 -2.66; Al -4.47 -1.29 -3.94; C -3.24 2.94 4.30; C 3.55 -2.85 4.26; Cu 2.49 2.65 -5.09; C -4.24 1.94 4.29; C -4.43 -1.85 4.27; Al 4.48 -2.46 -3.92; Al 4.45 -4.41 -1.58; C -4.84 -0.46 4.28; Al 1.51 0.59 -6.28; C 4.55 -1.85 4.25; Al 3.39 -5.51 0.71; Cu -6.55 -0.63 -0.17; Cu 2.44 -3.39 -5.11; C 1.56 -4.84 4.27; C -1.24 4.94 4.30; Al -1.52 1.66 -6.28; C 4.75 1.94 4.27; C 5.15 0.55 4.26; Cu -3.57 2.59 -5.08; Al 0.40 -2.41 -6.29; Al -2.57 -1.31 -6.28; Al 6.27 -2.49 -1.54; Al -5.60 1.60 -3.89; Cu -6.56 -0.42 -2.68; C -3.64 4.34 4.29; C 3.95 -4.25 4.27; Al 0.40 3.54 -6.27; Al 3.38 -1.32 -6.27; C -2.64 5.34 4.30; C 2.95 -5.25 4.28; Cu 5.43 -0.40 -5.07; Al 7.30 -1.27 0.69; C -5.63 2.34 4.27; Cu -0.54 -0.37 -7.48; Al 3.38 -5.45 -3.92; C -6.23 -0.05 4.28; C -0.01 0.75 7.57; Al 7.45 0.49 -1.60; C 5.95 -2.25 4.26; C -1.02 -0.25 7.62; C 1.37 0.34 7.56; Al -4.52 0.54 -6.27; C -0.62 -1.66 7.59; C 6.54 0.14 4.26; C 1.78 -1.05 7.55; C -0.42 2.14 7.55; C 0.78 -2.05 7.56; Al 4.52 1.69 -6.28; C -2.42 0.15 7.57; C -6.63 1.34 4.27; C 2.38 1.34 7.61; C -1.82 2.54 7.55; C -1.63 -2.66 7.56; C 0.57 3.14 7.57; C -2.81 1.54 7.58; Al -2.63 4.64 -6.27; C 6.95 -1.25 4.27; Cu 2.46 2.63 -7.49; Cu -6.57 -0.42 -5.08; C 3.17 -1.46 7.56; C -3.42 -0.85 7.55; C 1.97 2.74 7.63; C 1.17 -3.44 7.59; C -3.01 -2.24 7.57; Al 7.44 -1.38 -3.87; C 3.77 0.95 7.57; Cu 2.45 -3.37 -7.49; C -1.22 -4.05 7.55; Cu -3.58 2.58 -7.47; C 4.17 -0.45 7.61; C 0.17 -4.45 7.56; Al 0.41 1.68 -8.60; C -2.23 3.93 7.57; Al 1.52 -1.31 -8.61; C 3.58 -2.84 7.57; Al 4.48 -4.35 -6.27; C 2.57 -3.85 7.62; C -4.21 1.94 7.63; C -4.81 -0.45 7.56; Al -2.61 0.54 -8.60; Al -1.49 -2.41 -8.60; C -5.22 0.94 7.57; Cu 5.43 -0.38 -7.48; Al 6.37 -2.44 -6.26; Al 3.42 0.59 -8.61; Al -1.56 3.51 -8.59; C -3.62 4.34 7.56; C 5.57 -0.86 7.63; C -4.62 3.34 7.58; C 4.97 -3.25 7.55; Al 0.42 -4.31 -8.60; C -5.81 -1.46 7.58; C 2.97 -5.25 7.57; Al 7.47 0.56 -6.28; Al -4.53 -1.35 -8.60; Cu -0.52 -0.34 -9.86; C 5.97 -2.26 7.57; Cu -6.57 -0.43 -7.47; Al 4.51 -2.41 -8.60; C 6.57 0.15 7.57; C -6.61 1.35 7.55; Al -5.64 1.61 -8.59; Cu 2.47 2.65 -9.86; C -7.21 -1.05 7.63; Cu 2.49 -3.35 -9.86; Al 3.36 -5.44 -8.60; C -7.62 0.35 7.58; Cu -3.64 2.53 -9.84; C 7.96 -0.26 7.55; Cu 5.48 -0.35 -9.86; Al 7.47 -1.37 -8.60; Cu -6.63 -0.47 -9.84"}, "notes_on_the_results": {"doubts": ["A form that counts at the interface moves three or more of the host's atoms by over 0.6 Å in this narrow cell, so its energy may depend on the coverage. ", "In RPBE+D4, at the interface, the program questioned a state or an energy (dispersion_reference_change)."]}, "run_times": ["r²SCAN+rVV10 stresses of the perfect crystal, for its lattice, in the DFT code (6 atoms): 122 s on 16 vCPUs (AMD EPYC).", "relaxations with the learned potential PET-MAD, which propose the guest's sites, 3 runs (96 to 170 atoms): 79 to 597 s each on 16 vCPUs (AMD EPYC, Intel Xeon).", "r²SCAN+rVV10 relaxation, 19 runs (96 to 170 atoms): 96 to 5,482 s each on 8 vCPUs (AMD EPYC, Intel Xeon).", "r²SCAN+rVV10 single point, with a search for lower electronic states, in the DFT code (96 atoms): 404 s on 8 vCPUs (Intel Xeon).", "r²SCAN+rVV10 single point, with a search for lower electronic states, in the DFT code (96 atoms): 411 s on 16 vCPUs (Intel Xeon).", "rev-vdW-DF2 stresses of the perfect crystal, for its lattice, in the DFT code (6 atoms): 88 s on 16 vCPUs (AMD EPYC).", "rev-vdW-DF2 single point, with a search for lower electronic states, in the DFT code, 2 runs (96 atoms): 165 to 552 s each on 8 vCPUs (AMD EPYC, Intel Xeon).", "RPBE+D4 stresses of the perfect crystal, for its lattice, in the DFT code (6 atoms): 64 s on 16 vCPUs (AMD EPYC).", "RPBE+D4 single point, with a search for lower electronic states, in the DFT code, 2 runs (96 atoms): 210 to 880 s each on 8 vCPUs (AMD EPYC, Intel Xeon).", "r²SCAN+rVV10 single point, with a search for lower electronic states, in the DFT code, 2 runs (170 atoms): 30 to 40 s each on one H200.", "r²SCAN+rVV10 relaxation, in which at least one calculation stopped for want of memory, 4 runs: 389 to 951 s each on 8 vCPUs (AMD EPYC, Intel Xeon).", "r²SCAN+rVV10 relaxation (170 atoms): 913 s on 16 vCPUs (Intel Xeon).", "r²SCAN+rVV10 single point, with a search for lower electronic states, in the DFT code, 5 runs (170 atoms): 31 to 61 s each on one H100.", "rev-vdW-DF2 single point, with a search for lower electronic states, in the DFT code, 2 runs (170 atoms): 33 to 36 s each on one H100.", "rev-vdW-DF2 single point, with a search for lower electronic states, in the DFT code, 2 runs (170 atoms): 19 to 22 s each on one H200.", "RPBE+D4 single point, with a search for lower electronic states, in the DFT code, 2 runs (170 atoms): 22 to 28 s each on one H100.", "RPBE+D4 single point, with a search for lower electronic states, in the DFT code, 2 runs (170 atoms): 18 to 20 s each on one H200.", "r²SCAN+rVV10 relaxation, 3 runs (170 atoms): 24 to 67 s each on one H100."]}